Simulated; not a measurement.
{"formula": "Y4Te2SeS4", "space_group": "C2/m", "property": "Seebeck coefficient against doping and temperature", "of": {"carriers": "electrons"}, "method": {"name": "Boltzmann equation at a constant relaxation time, on r²SCAN's bands with spin–orbit coupling and without rVV10", "program": "The DFT code and BoltzTraP2 26.3.1", "known_error": "In our only tests with gaps over 1 eV in r²SCAN, on three oxides and TiCoSb, whose gaps reach 2.2 eV, it fell short of all 14 measured coefficients, typically by a third."}, "notes": ["BoltzTraP2 interpolated the bands from 498 k-points that symmetry leaves distinct, and misses further points near the edges by about 1 meV.", "Each mass is that of one parabolic band with as many electrons and the same conductivity or Seebeck coefficient.", "While one sign of carrier conducts, the coefficient depends on how the relaxation time changes with energy, and not on its length. The second set of values has scattering in proportion to the density of states, which in doped crystals missed measurements by more, nearly always falling short, and sometimes had the wrong sign.", "The highest power factor is sought among the dopings of 10¹⁷ to 10²¹ per cm³ that give the coefficient the carriers' own sign, and leave the Fermi level within 0.5 eV of the gap.", "Doping only moves the Fermi level in the static crystal's bands, which is crude at 10²¹ per cm³. Phonon drag and polarons are left out, and whether the crystal can be so doped or so heated isn't calculated.", "The remaining notes are on the crystal's structure and ground state.", "The gap in r²SCAN+rVV10 is typically 20 to 30% too narrow, by our tests."], "caution": "Some of these results are doubtful; see the notes after them.", "values": {"net_doping_per_cm3": [1e+18, 1e+19, 1e+20, 1e+21], "seebeck_coefficient_microvolt_per_K": {"300 K": [-593, -399, -231, -77], "600 K": [-699, -501, -305, -111], "900 K": [-729, -531, -332, -130]}, "seebeck_coefficient_with_scattering_by_density_of_states_microvolt_per_K": {"300 K": [-454, -260, -104, -89], "600 K": [-620, -423, -242, -121], "900 K": [-697, -499, -307, -136]}, "seebeck_coefficient_by_axis_microvolt_per_K": {"best conducting": {"300 K": [-601, -407, -238, -80], "600 K": [-704, -506, -310, -114], "900 K": [-732, -533, -334, -130]}, "second": {"300 K": [-527, -332, -160, -5], "600 K": [-620, -422, -227, -37], "900 K": [-657, -461, -264, -149]}, "third": {"300 K": [-541, -347, -176, -16], "600 K": [-638, -441, -246, -69], "900 K": [-700, -504, -308, -70]}}, "conductivity_over_relaxation_time_1e18_per_ohm_m_s": {"300 K": [0.047, 0.47, 4.5, 40], "600 K": [0.041, 0.41, 4.1, 37], "900 K": [0.038, 0.38, 3.7, 34]}, "conductivity_over_relaxation_time_by_axis_1e18_per_ohm_m_s": {"best conducting": {"300 K": [0.13, 1.3, 12, 110], "600 K": [0.12, 1.2, 11, 110], "900 K": [0.11, 1.1, 11, 99]}, "second": {"300 K": [0.0098, 0.095, 0.76, 2.6], "600 K": [0.0046, 0.046, 0.42, 2.0], "900 K": [0.003, 0.029, 0.28, 1.8]}, "third": {"300 K": [0.0068, 0.066, 0.55, 2.3], "600 K": [0.0036, 0.036, 0.33, 1.9], "900 K": [0.0026, 0.026, 0.25, 1.6]}}, "undoped_seebeck_coefficient_microvolt_per_K": {"900 K": -780}, "undoped_seebeck_coefficient_with_scattering_by_density_of_states_microvolt_per_K": {"900 K": -787}, "undoped_seebeck_coefficient_by_axis_microvolt_per_K": {"best conducting": {"900 K": -993}, "second": {"900 K": 563}, "third": {"900 K": 286}}, "undoped_conductivity_over_relaxation_time_1e18_per_ohm_m_s": {"900 K": 0.00082}, "undoped_conductivity_over_relaxation_time_by_axis_1e18_per_ohm_m_s": {"best conducting": {"900 K": 0.0021}, "second": {"900 K": 0.00023}, "third": {"900 K": 0.00013}}, "undoped_carriers_of_each_sign_per_cm3": {"900 K": 1.9e+16}, "fermi_level_above_the_conduction_band_bottom_eV": {"300 K": [-0.09, -0.03, 0.04, 0.14], "600 K": [-0.27, -0.15, -0.03, 0.14], "900 K": [-0.47, -0.29, -0.11, 0.12]}, "conductivity_mass_in_electron_masses": {"300 K": [0.59, 0.6, 0.62, 0.71], "600 K": [0.68, 0.68, 0.69, 0.76], "900 K": [0.75, 0.75, 0.76, 0.82]}, "seebeck_mass_in_electron_masses": {"300 K": [2.2, 2.2, 2.7, 2.7], "600 K": [2.5, 2.5, 2.5, 2.1], "900 K": [2.1, 2.1, 2.0, 1.7]}, "highest_power_factor_over_relaxation_time_1e10_W_per_m_K2_s": {"300 K": 34, "600 K": 57, "900 K": 66}, "doping_at_that_power_factor_per_cm3": {"300 K": 4e+20, "600 K": 5e+20, "900 K": 5e+20}, "seebeck_coefficient_at_that_power_factor_microvolt_per_K": {"300 K": -142, "600 K": -178, "900 K": -185}, "gap_of_these_bands_eV": 1.61}, "structure": {"cell": {"a": 6.665, "b": 13.548, "c": 6.665, "beta": 104.45}, "sites": [["Y", "8j", 0.2492, 0.3429, 0.7493], ["Te", "4i", 0.3673, 0, 0.6321], ["Se", "2a", 0, 0, 0], ["S", "4g", 0, 0.2868, 0], ["S", "4h", 0, 0.2128, 0.5]], "relaxed_in": "r²SCAN+rVV10", "starting_structure": "a calculated one, made by putting other elements into a structure from the Materials Project or the Crystallography Open Database and relaxing it with the learned potential PET-OMat"}, "ground_state": {"method": "r²SCAN+rVV10", "program": "dft", "energy_above_hull_meV_per_atom": 11, "magnetic_order": "none"}, "notes_on_the_results": {"notes": ["The bands have a gap of 1.61 eV, against a gap of 1.68 eV without spin–orbit coupling.", "Within 0.3 eV of their bottom, the conduction bands have minima at the zone-boundary point k = (0, 0, 0.5) (one valley) and at a point near k = (0.28, 0.98, −0.23) (2 valleys, 0.06 eV higher). Here k is in the reciprocal axes of the conventional cell. Valleys with a barrier of under 15 meV between them count as one.", "The undoped values hang on the gap, and the coefficient above all on the assumption that electrons and holes have the same relaxation time. At 900 K they hold only for a perfect crystal, since a real one's defects can outnumber so few carriers. At 900 K the coefficient can be tens of μV/K off, since the sums count no state over 18 kT from the Fermi level. At 300 and 600 K the gap is too wide for the sums to give them.", "The values without an axis are for grains of all orientations side by side. In so low a symmetry the axes are the conductivity's principal ones, which are found anew at each doping and temperature. It can conduct under 5% as well along the second and along the third as it does at best, so the coefficient there is of little use."]}, "run_times": {"this_property": ["r²SCAN single point, 2 runs (11 atoms): 9 s (36 k-points) and 19 s (135 k-points) on 4 vCPUs (AMD EPYC).", "r²SCAN single point with band energies, 2 runs (11 atoms, 36 k-points): 7 s (bands at 67 k-points) and 12 s (bands at 92 k-points) on 16 vCPUs (AMD EPYC).", "r²SCAN single point with band energies (11 atoms, 36 k-points, bands at 45 k-points): 26 s on 4 vCPUs (AMD EPYC).", "r²SCAN+SOC single point with band energies, 3 runs (11 atoms, 36 k-points): from 31 s (bands at 46 k-points) to 98 s (bands at 262 k-points) on 16 vCPUs, summing to 3.0 min.", "BoltzTraP2, band interpolation and Boltzmann transport (11 atoms, 8 bands, 498 irreducible k-points): 4 s on 4 vCPUs (Intel Xeon).", "BoltzTraP2, band interpolation and search for valleys (11 atoms, 8 bands, 498 irreducible k-points): 3 s on 4 vCPUs (Intel Xeon).", "Together these used 56 vCPU-minutes."]}}